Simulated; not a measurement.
{"formula": "Sc5InAl2", "space_group": "I4/mcm", "property": "electric field gradients and quadrupole couplings", "method": {"name": "r²SCAN", "program": "dft", "known_error": "In our tests on 74 crystals, none a known magnet or with a U, 83 quadrupole couplings lay typically 10% from the measured ones, but small ones can be far off, and in four salts with nearly degenerate d orbitals Fe's Mössbauer splittings were mostly 1.6 to 3 times too large."}, "notes": ["The gradients are for atoms at rest. Vzz is the tensor's principal value of largest size. A coupling is the size of eQVzz/h, for the isotope's tabulated quadrupole moment Q (Stone, IAEA, INDC(NDS)-0833, 2021). A site's number counts its element's sites in the structure's order.", "Spin–orbit coupling is left out, which can move the gradients at and beside In. In our tests it moved some heavy elements' by next to nothing, and Bi's in Bi₂Se₃ by over half.", "The gradients are those of the magnetic state, whose order, uneven filling of the orbitals or slight distortion can give a site a gradient or an asymmetry that the structure's symmetry forbids. Where it makes a site's atoms differ, the largest is given. An NQR line leaves out the hyperfine field of that order, which would split it."], "caution": "Some of these results are doubtful; see the notes after them.", "structure": {"cell": {"a": 7.456, "c": 12.936}, "sites": [["Sc", "4c", 0, 0, 0], ["Sc", "16l", 0.1638, 0.6638, 0.1468], ["In", "4a", 0, 0, 0.25], ["Al", "8h", 0.372, 0.872, 0]], "relaxed_in": "r²SCAN", "starting_structure": "a calculated one from the Alexandria database"}, "values": {"sites": {"Sc1": {"Vzz_1e21_V_per_m2": 3.65, "asymmetry": 0.0, "isotope": "45Sc", "quadrupole_coupling_size_MHz": 19.4, "highest_NQR_line_MHz": 4.16}, "Sc2": {"Vzz_1e21_V_per_m2": 0.88, "asymmetry": 0.24, "isotope": "45Sc", "quadrupole_coupling_size_MHz": 4.67, "highest_NQR_line_MHz": 0.995}, "In": {"Vzz_1e21_V_per_m2": 1.38, "asymmetry": 0.0, "isotope": "115In", "quadrupole_coupling_size_MHz": 25.7, "highest_NQR_line_MHz": 4.28}, "Al": {"Vzz_1e21_V_per_m2": -0.89, "asymmetry": 0.56, "Vzz_axis": "at right angles to c", "isotope": "27Al", "quadrupole_coupling_size_MHz": 3.14, "highest_NQR_line_MHz": 0.892}}}, "ground_state": {"method": "r²SCAN", "program": "dft", "energy_above_hull_meV_per_atom": 46, "magnetic_order": "ferromagnetic", "kind_of_order_is_decided_in_this_method": false}, "notes_on_the_results": {"notes": ["By Löwdin's projections, Al's p orbital along the axis of Vzz holds 1.00 electrons, and the two across it 0.92 each on average. These counts move charge from anions to cations, so they compare only between sites with like neighbours, and to about 0.03 electron. In our tests an imbalance of under 0.2 electron followed the gradient poorly.", "At Sc1, Sc2 and In, a coarser mesh of k-points may change the gradient by up to a quarter, or by 0.04 × 10²¹ V/m² where it is small.", "The remaining notes are on the crystal's structure and ground state.", "The magnetic order is undecided, since a rougher run with opposed spins, which are slight within the atomic spheres, ended near or below parallel spins and wasn't followed up. DFT often gives a metal weak moments that the real one lacks, so this one's may not be real."]}, "run_times": {"this_property": ["r²SCAN single point with electric field gradients, 2 runs (16 atoms, spin-polarised): 27 s (245 k-points) and 53 s (600 k-points) on 16 vCPUs (AMD EPYC).", "r²SCAN single point (16 atoms, 245 k-points, spin-polarised): 33 s on 16 vCPUs (AMD EPYC).", "Together these used 30 vCPU-minutes."]}}